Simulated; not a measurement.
{"formula": "Ni3OF5", "space_group": "P1", "property": "altermagnetism and spin splitting", "method": {"name": "r²SCAN+U (U = 2.4 eV on Ni)", "program": "dft", "known_error": "Its classing of a given order agreed with a second analysis for all 137 antiferromagnets in our tests, so it is as sure as the calculated order and structure."}, "notes": ["The remaining notes are on the crystal's structure and ground state.", "In our tests on five chlorides and bromides, the gap in r²SCAN with a U was up to 1.5 eV too narrow. We have tested no fluoride, whose gap may be several eV too narrow.", "r²SCAN+U can choose the wrong magnetic order, or give one to a crystal that really has none."], "structure": {"cell": {"a": 5.561, "b": 5.573, "c": 7.249, "alpha": 72.24, "beta": 72.31, "gamma": 72.37}, "sites": [["Ni", "1a", 0, 0, 0], ["Ni", "1a", 0.0048, 0.0119, 0.4965], ["Ni", "1a", 0.3264, 0.3349, 0.1734], ["Ni", "1a", 0.3452, 0.3446, 0.6704], ["Ni", "1a", 0.6666, 0.6651, 0.8293], ["Ni", "1a", 0.682, 0.6534, 0.3425], ["O", "1a", 0.5744, 0.5659, 0.632], ["O", "1a", 0.9771, 0.3611, 0.3356], ["F", "1a", 0.0366, 0.645, 0.6671], ["F", "1a", 0.1086, 0.1101, 0.7012], ["F", "1a", 0.2333, 0.2324, 0.9676], ["F", "1a", 0.3038, 0.6976, 0.0006], ["F", "1a", 0.3767, 0.962, 0.3349], ["F", "1a", 0.4391, 0.4324, 0.3701], ["F", "1a", 0.6423, 0.0336, 0.67], ["F", "1a", 0.6952, 0.3025, 0.0046], ["F", "1a", 0.768, 0.7634, 0.037], ["F", "1a", 0.906, 0.8984, 0.2985]], "relaxed_in": "r²SCAN+U (U = 2.4 eV on Ni)", "starting_structure": "a calculated one from the Alexandria database"}, "values": {"is_altermagnet": false, "largest_spin_moment_within_a_sphere_μB": 1.82}, "ground_state": {"method": "r²SCAN+U", "program": "dft", "energy_above_hull_meV_per_atom": 68, "magnetic_order": "antiferromagnetic"}, "notes_on_the_results": {"notes": ["In the calculated order, spins are parallel out to 3.60 Å, and opposed in half of the Ni1–Ni2 pairs at 3.63 Å and in half of the Ni1–Ni5 pairs at 3.63 Å. An element's sites are numbered as they come in the structure. The real crystal's pattern can be another.", "It isn't an altermagnet, since a translation takes one spin's atoms to the other's, which makes the two spins' bands the same at every k-point. None of the orders that were searched is one."]}}